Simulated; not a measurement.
{"formula": "Ba2PbPaS6", "space_group": "P2_1/c", "property": "electric field gradients and quadrupole couplings", "method": {"name": "r²SCAN+rVV10", "program": "dft", "known_error": "In our tests on 74 crystals, 83 quadrupole couplings of various elements lay typically 10% from the measured ones, and within 25% four times in five, though small ones can be far off."}, "notes": ["The gradients are for atoms at rest. Vzz is the tensor's principal value of largest size. A coupling is the size of eQVzz/h, for the isotope's tabulated quadrupole moment Q (Stone, IAEA, INDC(NDS)-0833, 2021). A site's number counts its element's sites in the structure's order.", "Spin–orbit coupling is left out, which can move the gradients at and beside Pb and Pa. In our tests it moved some heavy elements' by next to nothing, and Bi's in Bi₂Se₃ by over half.", "We haven't compared a gradient at Pb with measurement, so the known error doesn't cover it.", "The remaining notes are on the crystal's structure and ground state.", "Few compounds of Pa have been made, so a missing competing phase is likelier than usual."], "caution": "Some of these results are doubtful; see the notes after them.", "structure": {"cell": {"a": 7.161, "b": 7.546, "c": 12.526, "beta": 124.31}, "sites": [["Ba", "4e", 0.2255, 0.073, 0.7482], ["Pb", "2a", 0, 0, 0], ["Pa", "2d", 0.5, 0, 0.5], ["S", "4e", 0.1548, 0.19, 0.4528], ["S", "4e", 0.2661, 0.705, 0.4505], ["S", "4e", 0.3531, 0.0225, 0.2567]], "relaxed_in": "r²SCAN+rVV10", "starting_structure": "a calculated one from the Alexandria database"}, "values": {"sites": {"Ba": {"Vzz_1e21_V_per_m2": -4.7, "asymmetry": 0.14, "isotope": "137Ba", "quadrupole_coupling_size_MHz": 26.8, "highest_NQR_line_MHz": 13.5}, "Pb": {"Vzz_1e21_V_per_m2": 3.6, "asymmetry": 0.68}, "Pa": {"Vzz_1e21_V_per_m2": null}, "S1": {"Vzz_1e21_V_per_m2": 5.68, "asymmetry": 0.38, "Vzz_axis": "towards a neighbouring Pb", "isotope": "33S", "quadrupole_coupling_size_MHz": 9.53, "highest_NQR_line_MHz": 4.88}, "S2": {"Vzz_1e21_V_per_m2": 6.15, "asymmetry": 0.24, "Vzz_axis": "towards a neighbouring Pb", "isotope": "33S", "quadrupole_coupling_size_MHz": 10.3, "highest_NQR_line_MHz": 5.21}, "S3": {"Vzz_1e21_V_per_m2": 6.35, "asymmetry": 0.1, "Vzz_axis": "towards a neighbouring Pb", "isotope": "33S", "quadrupole_coupling_size_MHz": 10.7, "highest_NQR_line_MHz": 5.34}}}, "ground_state": {"method": "r²SCAN+rVV10", "program": "dft", "energy_above_hull_meV_per_atom": 53, "magnetic_order": "none"}, "notes_on_the_results": {"notes": ["In 10²¹ V/m², Vzz comes out as +4.45 (asymmetry 0.74) at Pa. That isn't given as a value, since the f shell may be partly filled, and this calculation can't be relied on for which of its orbitals are filled.", "By Löwdin's projections, S1's p orbital along the axis of Vzz holds 1.42 electrons, and the two across it 1.59 each on average; S2's p orbital along the axis of Vzz holds 1.41 electrons, and the two across it 1.60 each on average; S3's p orbital along the axis of Vzz holds 1.41 electrons, and the two across it 1.59 each on average. These counts move charge from anions to cations, so they compare only between sites with like neighbours, and to about 0.03 electron. In our tests an imbalance of under 0.2 electron followed the gradient poorly.", "At Ba and Pb, a coarser mesh of k-points may change the gradient by up to a quarter, or by 0.04 × 10²¹ V/m² where it is small."]}, "run_times": {"this_property": ["r²SCAN+rVV10 single point with electric field gradients, 2 runs (20 atoms): 42 s (168 k-points) and 62 s (350 k-points) on 16 vCPUs (Intel Xeon).", "r²SCAN+rVV10 single point (20 atoms, 168 k-points): 50 s on 16 vCPUs (Intel Xeon).", "Together these used 41 vCPU-minutes."]}}